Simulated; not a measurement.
{"formula": "Cs2LiAgF6", "space_group": "P-3m1", "property": "electric field gradients and quadrupole couplings", "method": {"name": "r²SCAN", "program": "dft", "known_error": "In our tests on 74 crystals, none a known magnet or with a U, 83 quadrupole couplings lay typically 10% from the measured ones, but small ones can be far off, and in four salts with nearly degenerate d orbitals Fe's Mössbauer splittings were mostly 1.6 to 3 times too large."}, "notes": ["The gradients are for atoms at rest. Vzz is the tensor's principal value of largest size. A coupling is the size of eQVzz/h, for the isotope's tabulated quadrupole moment Q (Stone, IAEA, INDC(NDS)-0833, 2021).", "The gradients are those of the magnetic state, whose order, uneven filling of the orbitals or slight distortion can give a site a gradient or an asymmetry that the structure's symmetry forbids. Where it makes a site's atoms differ, the largest is given. An NQR line leaves out the hyperfine field of that order, which would split it.", "The remaining notes are on the crystal's structure and ground state.", "r²SCAN can choose the wrong magnetic order, or give one to a crystal that really has none."], "caution": "The crystal's structure or ground state is in some doubt; see the notes after the results.", "values": {"sites": {"Cs": {"Vzz_1e21_V_per_m2": 4.67, "asymmetry": 0.0, "isotope": "133Cs", "quadrupole_coupling_size_MHz": 0.387, "highest_NQR_line_MHz": 0.083}, "Li": {"Vzz_1e21_V_per_m2": 0.122, "asymmetry": 0.0, "Vzz_axis": "along c", "isotope": "7Li", "quadrupole_coupling_size_MHz": 0.118, "highest_NQR_line_MHz": 0.059}, "Ag": {"Vzz_1e21_V_per_m2": -0.75, "asymmetry": 0.0}, "F": {"Vzz_1e21_V_per_m2": 13.4, "asymmetry": 0.13}}}, "structure": {"cell": {"a": 6.258, "c": 5.26}, "sites": [["Cs", "2d", "1/3", "2/3", 0.2281], ["Li", "1a", 0, 0, 0], ["Ag", "1b", 0, 0, 0.5], ["F", "6i", 0.1465, 0.8535, 0.7548]], "relaxed_in": "r²SCAN", "starting_structure": "a calculated one, made by putting other elements into a structure from the Materials Project or the Crystallography Open Database and relaxing it with the learned potential PET-OMat"}, "ground_state": {"method": "r²SCAN", "program": "dft", "energy_above_hull_meV_per_atom": 19, "magnetic_order": "ferromagnetic", "kind_of_order_is_decided_in_this_method": false}, "notes_on_the_results": {"notes": ["The remaining notes are on the crystal's structure and ground state.", "The magnetic order is undecided, since the lowest states are too close to rank with confidence.", "Without a U, the gap in r²SCAN of a compound with moments on an open d shell can be several times too narrow."]}, "run_times": {"this_property": ["r²SCAN single point with electric field gradients (10 atoms, 252 k-points, spin-polarised): 27 s on 4 vCPUs (Intel Xeon)."]}}